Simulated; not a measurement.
{"formula": "IrPdGe2", "space_group": "Pmc2_1", "property": "orbital make-up of the electronic states", "method": {"name": "r²SCAN, with Löwdin's projections of the states", "program": "our DFT code", "known_error": "In our tests on 61 crystals, our DFT code and VASP agreed within 0.05 eV on a centre and 1 point on a share nine times in ten, but another choice of orbitals often changes a share by 10 to 60% of itself, and typically moves a centre by 0.1 eV, or by 0.3 for an early metal's d and 0.7 for a metal's p."}, "notes": ["Our DFT code projects the states on free atoms' orbitals, made orthogonal by Löwdin's method, and our own script averages over energy, so counts and shares are approximate.", "A shell's centre is the mean energy of the middle 80% of its filled states, over all its element's atoms, and its marks are the means around their 10% and 90% points. Its count includes its share of the bonds, so a formally empty shell has one too.", "Energies are from the Fermi level, and states are counted down to −12 eV, or −17 for Ge 4s and Ge 4p. A shell may have gaps between its marks, so its centre is a mean and needn't be a level. Weight in a distant band can pull a mark far out, and the centre too.", "Densities of states are of both spins, and are converged to about 5%, except beside narrow peaks and in dips. Those at the Fermi level are averaged over about 0.1 eV, so beside a steep edge they take in its tail.", "The rest of the states lies in shells that aren't named, such as most elements' outer s, or in no orbital, as between the atoms. Most metals' empty p shells aren't projected on, so their neighbours' counts and shares take in part of that weight.", "These states are calculated without spin–orbit coupling, which would split Ir 5d."], "structure": {"cell": {"a": 3.631, "b": 6.266, "c": 5.573}, "sites": [["Ir", "2a", 0, 0.0469, 0], ["Pd", "2b", 0.5, 0.4448, 0.0007], ["Ge", "2a", 0, 0.3246, 0.3134], ["Ge", "2b", 0.5, 0.1599, 0.6926]], "relaxed_in": "r²SCAN", "starting_structure": "a calculated one from the Open Quantum Materials Database"}, "values": {"filled_shells": {"Ir 5d": {"electrons_per_atom": 8.1, "centre_eV": -3.3, "lower_mark_eV": -6.2, "upper_mark_eV": -1.2}, "Pd 4d": {"electrons_per_atom": 9.2, "centre_eV": -3.88, "lower_mark_eV": -5.8, "upper_mark_eV": -2.1}, "Ge 4s": {"electrons_per_atom": 1.4, "centre_eV": -9.23, "lower_mark_eV": -11.4, "upper_mark_eV": -3.2}, "Ge 4p": {"electrons_per_atom": 2.6, "centre_eV": -4.13, "lower_mark_eV": -7.7, "upper_mark_eV": -1.0}}, "states_at_the_fermi_level_per_eV_per_atom": 0.16, "mean_states_per_eV_per_atom_in_ranges_from_the_fermi_level": {"−1.5 to 0 eV": 0.45, "−0.3 to 0 eV": 0.16, "0 to 0.3 eV": 0.18, "0 to 1.5 eV": 0.29}, "shares_at_the_fermi_level_percent": {"Ge 4p": 41, "Ir 5d": 29, "Pd 4d": 15, "Ge 4s": 9, "the rest": 6}, "states_at_the_fermi_level_per_eV_per_atom_of_its_element": {"Ir 5d": 0.18, "Pd 4d": 0.092, "Ge 4s": 0.028, "Ge 4p": 0.13}}, "ground_state": {"method": "r²SCAN", "program": "our DFT code", "energy_above_hull_meV_per_atom": 0, "magnetic_order": "none"}, "notes_on_the_results": {"notes": ["Within 1.5 eV of the Fermi level the density of states, per eV and atom and averaged over about 0.1 eV, is highest (0.73) at −1.30 eV. Within 1.5 eV of the Fermi level it is lowest (0.16) at the Fermi level."]}, "run_times": {"this_property": ["Our DFT code, r²SCAN single point with density of states (8 atoms, 420 k-points, 2,376-point k-mesh for the density of states): 34 s on 16 vCPUs (AMD EPYC)."]}}